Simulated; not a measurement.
{"formula": "BiCuPtS3", "space_group": "P2_12_12_1", "property": "point defect", "of": {"defect": "Mg on Cu's site"}, "method": {"name": "r²SCAN supercell at one k-point, searched from several starting structures in PBEsol, corrected for its size, and set against HSE06's band edges", "program": "VASP 6.6.1, with our DFT code for the band edges and the permittivity, and pydefect 0.10.1 for the correction", "known_error": "Twenty donors' levels were 0.15 eV from measured ones on average, but the seven deeper than 0.1 eV were 0.4 off and the worst 1.4; formation energies were 0.5 eV off for Schottky and Frenkel pairs, nearly all in halides, and a like calculation of neutral oxygen vacancies was 0.8 eV off."}, "notes": ["Charges from +1 to −1 were calculated, in a supercell of 96 atoms whose images lie 12.6 Å apart. There, at one mean-value k-point, away from Γ, VASP relaxed ten defect structures with PBEsol, and then, with r²SCAN, the best at each charge that the defect held. A relaxation stops, often at its first step in the second functional, once it is predicted to gain under 4 meV more in the first or 8 meV in the second, and that gain is counted. One that runs out of steps may have up to 50 meV left. The size correction (after Kumagai and Oba) uses a static permittivity of 26 to 30 by axis.", "Only the nearest neighbours are listed, so longer bonds may be left out.", "The remaining notes are on the crystal's structure and ground state.", "The ground state's band edges weren't searched for again with spin–orbit coupling, so its gap with that may be too wide. The ground state's two gaps alone don't show whether spin–orbit coupling has inverted the bands.", "r²SCAN puts Cu's and Ag's filled d levels too high, so such a compound's gap is typically 0.6 to 1.1 eV too narrow, and can close.", "With spin–orbit coupling a gap in r²SCAN is usually too narrow, unless the bands are inverted, so it needn't be nearer the real one than the gap without."], "caution": "Some of these results are doubtful; see the notes after them.", "values": {"host_band_gap_eV": 1.28, "stable_charges": [1, 0], "further_charges_may_be_stable": true, "transition_levels": [{"charges": "+1/0", "above_valence_band_eV": 1.27, "below_conduction_band_eV": 0.01, "kind": "shallow donor"}], "formation_energy_with_fermi_level_at_valence_band_top_eV": {"+1": -0.16, "0": 1.11}, "formation_energy_with_fermi_level_in_mid_gap_eV": 0.48, "growth_for_these_energies": {"favours_the_defect": "most", "chemical_potentials_from_elements_at_0_K_eV": {"Mg": -2.74, "Cu": -0.31}, "in_equilibrium_with": ["solid PtS from the Materials Project", "solid PtBi₂ from the Materials Project", "solid MgS from the Materials Project", "solid Bi₂MgS₄ from OQMD"]}}, "structure": {"cell": {"a": 4.951, "b": 7.755, "c": 12.642}, "sites": [["Bi", "4a", 0.0901, 0.1191, 0.1307], ["Cu", "4a", 0.0226, 0.119, 0.4389], ["Pt", "4a", 0.0049, 0.6324, 0.7496], ["S", "4a", 0.2342, 0.6357, 0.9127], ["S", "4a", 0.2392, 0.1266, 0.9109], ["S", "4a", 0.2379, 0.3809, 0.704]], "relaxed_in": "r²SCAN", "starting_structure": "a calculated one from the Materials Project"}, "ground_state": {"method": "r²SCAN", "program": "our DFT code", "energy_above_hull_meV_per_atom": 0, "magnetic_order": "none"}, "notes_on_the_results": {"notes": ["Aligned by the mean electrostatic potential, HSE06's valence-band top lies 0.56 eV below r²SCAN's, and its conduction-band bottom 0.04 eV above r²SCAN's, whose gap is 0.67 eV with the supercell's settings. These values leave out spin–orbit coupling, which narrows the ground state's gap by 0.21 eV. Unless it is said below, a deep level stays put while those edges move, so its depth changes by that edge's shift.", "The level (+1/0) is shallow: no deeper state of its electron was found by a search that began in PBEsol, and a hydrogen-like model with a calculated band mass of 0.45 free-electron masses binds it by under 0.01 eV.", "At a charge of +1, it has 4 S at 2.40 Å, where Cu had 4 S at 2.28 Å.", "This method can miss carriers that trap themselves on low-spin Co in its oxides, so it may miss one on Pt here, and a shallow level may in truth be deep. At a charge of −1 the extra electrons spread widely from each of the search's usual starting structures that settled in PBEsol, whose conduction band lies too low. So four distorted starting structures were relaxed again at a k-point where that band lies 0.25 eV higher. None gave a settled structure with those electrons localised in the gap. A DX centre isn't ruled out.", "These further numbers aren't settled. A state at a charge of 0 isn't counted, since some of the charge is in a band. If it is counted, then by r²SCAN's own states, at +1 and 0, (+1/0) lies 0.03 eV inside the conduction band. A carrier in a wide orbital is counted from its band edge there, and moves with it from r²SCAN to HSE06. The energy of so spread an electron depends on the cell. At its one k-point, the perfect crystal's lowest empty level lies 0.17 eV above the conduction-band bottom.", "With the Fermi level less than 0.16 eV above the valence-band top its energy is below zero, so it would form until it had pushed the Fermi level back."]}, "run_times": {"this_property": ["Our DFT code, r²SCAN single point (24 atoms, 24 k-points): 28 s on 4 vCPUs (AMD EPYC).", "Our DFT code, HSE06 single point with band energies (24 atoms, 54 k-points, bands at 7 k-points): 7.6 min on 32 vCPUs (AMD EPYC).", "Our DFT code, r²SCAN single point with band energies (24 atoms, 48 k-points, bands at 4 k-points): 53 s on 4 vCPUs (AMD EPYC).", "Our DFT code, r²SCAN DFPT Γ-point phonons, permittivity and Born charges with their ground state (24 atoms, 96 k-points, 288-point k-mesh for the density and further k-points of its own for the field's response): 14 min on 16 vCPUs (AMD EPYC).", "pydefect, finite-size charge corrections, 9 runs: 2 to 3 s each on 4 vCPUs, summing to 22 s.", "Its runs, timed or not, include those on the perfect crystal, and any on an element, but not those behind its hull of competing phases."]}}